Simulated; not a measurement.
{"formula": "LiRuIn2", "space_group": "Fm-3m", "property": "orbital make-up of the electronic states", "method": {"name": "r²SCAN, with Löwdin's projections of the states", "program": "our DFT code", "known_error": "In our tests on 61 crystals, our DFT code and VASP agreed within 0.05 eV on a centre and 1 point on a share nine times in ten, but another choice of orbitals often changes a share by 10 to 60% of itself, and typically moves a centre by 0.1 eV, or by 0.3 for an early metal's d and 0.7 for a metal's p."}, "notes": ["Our DFT code projects the states on free atoms' orbitals, made orthogonal by Löwdin's method, and our own script averages over energy, so counts and shares are approximate.", "A shell's centre is the mean energy of the middle 80% of its filled states, over all its element's atoms, and its marks are the means around their 10% and 90% points. Its count includes its share of the bonds, so a formally empty shell has one too.", "Energies are from the Fermi level, and states are counted down to −12 eV, or −17 for In 5s and In 5p. A shell may have gaps between its marks, so its centre is a mean and needn't be a level. Weight in a distant band can pull a mark far out, and the centre too.", "Densities of states are of both spins, and are converged to about 5%, except beside narrow peaks and in dips. Those at the Fermi level are averaged over about 0.1 eV, so beside a steep edge they take in its tail.", "The rest of the states lies in shells that aren't named, such as most elements' outer s, or in no orbital, as between the atoms. Most metals' empty p shells aren't projected on, so their neighbours' counts and shares take in part of that weight.", "These states are calculated without spin–orbit coupling, which would split In 5p."], "structure": {"cell": {"a": 6.464}, "sites": [["Li", "4a", 0, 0, 0], ["Ru", "4b", 0.5, 0.5, 0.5], ["In", "8c", 0.25, 0.25, 0.25]], "relaxed_in": "r²SCAN", "starting_structure": "a measured one from the Crystallography Open Database"}, "values": {"filled_shells": {"Ru 4d": {"electrons_per_atom": 7.7, "centre_eV": -1.71, "lower_mark_eV": -3.7, "upper_mark_eV": -0.6}, "In 5s": {"electrons_per_atom": 1.1, "centre_eV": -6.27, "lower_mark_eV": -8.5, "upper_mark_eV": -3.4}, "In 5p": {"electrons_per_atom": 2.1, "centre_eV": -3.38, "lower_mark_eV": -7.1, "upper_mark_eV": -0.9}}, "states_at_the_fermi_level_per_eV_per_atom": 0.49, "mean_states_per_eV_per_atom_in_ranges_from_the_fermi_level": {"−1.5 to 0 eV": 0.85, "−0.3 to 0 eV": 0.45, "0 to 0.3 eV": 0.5, "0 to 1.5 eV": 0.38}, "shares_at_the_fermi_level_percent": {"Ru 4d": 57, "In 5p": 34, "In 5s": 4, "the rest": 6}, "states_at_the_fermi_level_per_eV_per_atom_of_its_element": {"Ru 4d": 1.11, "In 5s": 0.034, "In 5p": 0.33}}, "ground_state": {"method": "r²SCAN", "program": "our DFT code", "energy_above_hull_meV_per_atom": 54, "magnetic_order": "none"}, "notes_on_the_results": {"notes": ["Within 1.5 eV of the Fermi level the density of states, per eV and atom and averaged over about 0.1 eV, is highest (2.30) at −1.15 eV. It stays above half of that from −1.33 to −0.98 eV. Within 1.5 eV of the Fermi level it is lowest (0.20) at the upper end of that range."]}, "run_times": {"this_property": ["Our DFT code, r²SCAN single point with density of states (4 atoms, 10×10×10 k-mesh, 18×18×18 k-mesh for the density of states): 11 s on 4 vCPUs (AMD EPYC)."]}}